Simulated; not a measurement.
{"formula": "Sr2CuO2Br2", "space_group": "I4/mmm", "property": "the electronic and static permittivities, Born charges and optical vibrations at Γ", "method": {"name": "the dielectric response, starting from the crystal as relaxed in r²SCAN+rVV10", "program": "our DFT code", "run_in": "r²SCAN+rVV10, with HSE06's ε∞", "as_run": ["Our DFT code calculated the vibrations at Γ and the Born charges in r²SCAN+rVV10, from the forces and the Berry phases with atoms moved, for the relaxed crystal, in its magnetic order and averaged over that order's domains. Perturbation theory here doesn't take that functional with spin, so the electronic permittivity is HSE06's, on the same structure. In our tests HSE06's electronic permittivity was 5% below the measured one in MnO, and 7 to 25% below PBEsol+U's in four oxides."], "by_quantity": ["birefringence: HSE06, on the structure from r²SCAN+rVV10, of the electrons alone, at long wavelengths; in size", "electronic permittivity: HSE06, on the structure from r²SCAN+rVV10", "refractive index: HSE06, on the structure from r²SCAN+rVV10, of the electrons alone, at long wavelengths"], "in_general": "Perturbation theory gives the electronic permittivity and, except in most magnets, the Born charges. Where it can't take the ground state's functional, another stands in. Harmonic vibrations give the ions' part. Against measurements, r²SCAN's electronic permittivity was typically 5% off (HSE06's 2%), at worst 31% high or 66% low, and the top frequency 3%. Across 120 crystals, r²SCAN's static permittivity was typically 4% off below 20, and 21% above. Our DFT code gives the electrons' response and force constants. A repeat uses VASP. Our own scripts take slopes where runs give only forces or Berry phases, impose symmetry and sum rules, find the modes, and apply Gonze and Lee's formulas."}, "notes": ["Our DFT code calculated the vibrations at Γ and the Born charges in r²SCAN+rVV10, from the forces and the Berry phases with atoms moved, for the relaxed crystal, in its magnetic order and averaged over that order's domains. Perturbation theory here doesn't take that functional with spin, so the electronic permittivity is HSE06's, on the same structure. In our tests HSE06's electronic permittivity was 5% below the measured one in MnO, and 7 to 25% below PBEsol+U's in four oxides."], "values": {"electronic_permittivity": "3.97 (in HSE06, on the structure from r²SCAN+rVV10)", "static_permittivity": 8.6, "refractive_index": "1.992 (in HSE06, on the structure from r²SCAN+rVV10)", "birefringence": "0.122 (in HSE06, on the structure from r²SCAN+rVV10)", "lowest_optical_vibration_at_Γ_in_cm⁻¹": "77 (in r²SCAN+rVV10)", "highest_vibration_at_Γ_without_the_longitudinal_shift_in_cm⁻¹": "498 (in r²SCAN+rVV10)", "highest_vibration_at_Γ_with_the_longitudinal_shift_in_cm⁻¹": 554}, "structure": {"cell": {"a": 3.97, "c": 17.254}, "sites": [["Sr", "4e", 0, 0, 0.4034], ["Cu", "2a", 0, 0, 0], ["O", "4c", 0, 0.5, 0], ["Br", "4e", 0, 0, 0.1776]], "relaxed_in": "r²SCAN+rVV10", "starting_structure": "a calculated one from the Materials Project"}, "notes_on_the_results": {"notes": ["Electronic permittivity ε∞, with the ions held: 4.13 in the plane of a and b and 3.65 along c, with a mean of 3.97. Well below the gap and above the vibrations, the mean gives a refractive index of 1.992, and the birefringence is 0.122, with the lower index for a field along c.", "Born charges in e, as means over directions: Sr +2.44, Cu +2.06 (principal values +1.06, +2.56 and +2.56), O −2.23 (principal values −3.16, −1.88 and −1.65), Br −1.24.", "Static permittivity, with the ions free and the cell held: 8.81 in the plane of a and b and 8.30 along c, with a mean of 8.64. Of the 4.67 that the ions add to the mean, 1.14 comes from the vibration at 170 cm⁻¹ (kinetic energy 49% Sr and 38% Cu), 1.06 from that at 107 cm⁻¹ (62% Br, 22% Sr and 14% Cu) and 0.98 from that at 339 cm⁻¹ (85% O and 14% Cu). The polar vibrations' mean frequency, weighted by what each adds and taken over inverse squares, is 155 cm⁻¹.", "Optical vibrations at Γ, without the longitudinal shift, in cm⁻¹: 77 (×2), 107*, 111* (×2), 113, 143 (×2), 144*, 170* (×2), 202, 251, 339* (×2), 365*, 498* (×2). Those marked * are infrared-active. The lowest one's kinetic energy is 59% Br and 41% Sr, and the highest one's 91% O. With the field that a long polar wave brings, the highest frequency in any direction is 554 cm⁻¹.", "For comparison, the crystal was relaxed again and calculated wholly in PBEsol, with a U of 7 eV on Cu, without dispersion forces. Its volume there is 0.2% smaller. That gives a mean electronic permittivity of 5.35 and a static one of 10.5, with the lowest vibration at 71 cm⁻¹."]}, "run_times": {"this_calculation": ["Our DFT code, r²SCAN+rVV10 finite-difference Γ-point phonons with their ground state (14 atoms, 120 k-points, spin-polarised): 23 min on 16 vCPUs (AMD EPYC).", "Our DFT code, r²SCAN+rVV10 single point with Berry-phase polarisation, 11 runs (14 atoms, 7×7×7 k-mesh, spin-polarised): 93 s to 5.0 min each on 16 vCPUs, summing to 29 min.", "Our DFT code, HSE06 single point (14 atoms, 36 k-points, spin-polarised): 2.6 min on 16 vCPUs (Intel Xeon).", "Our DFT code, HSE06 DFPT permittivity and Born charges with their ground state (14 atoms, 36 k-points, spin-polarised): 8.9 min on 32 vCPUs (AMD EPYC).", "Our DFT code, PBEsol+U single point, 5 runs (14 atoms, spin-polarised): from 5 s (24 k-points, light settings) to 52 s (192 k-points) on 4 vCPUs (AMD EPYC), summing to 94 s.", "Our DFT code, PBEsol+U search for the lowest filling of the orbitals, 2 runs (14 atoms, 15 k-points, spin-polarised, light settings): 4 to 5 s each on 4 vCPUs (AMD EPYC).", "Our DFT code, PBEsol+U relaxation, 2 runs (14 atoms, spin-polarised): 34 s (75 k-points, 7 steps) and 67 s (189 k-points, 2 steps) on 16 vCPUs (AMD EPYC).", "Our DFT code, PBEsol+U single point with band energies, 2 runs (14 atoms, 189 k-points, spin-polarised): 15 s (bands at 35 k-points) and 40 s (bands at 101 k-points) on 16 vCPUs (AMD EPYC).", "Our DFT code, PBEsol+U DFPT Γ-point phonons, permittivity and Born charges with their ground state (14 atoms, 120 k-points, 640-point k-mesh for the field's response in a reduced basis, spin-polarised): 33 min on 16 vCPUs (AMD EPYC).", "Together these used 29 vCPU-hours."]}}